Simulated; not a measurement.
{"formula": "Ba4As2Te", "space_group": "I4_1/amd", "property": "surface energy and band edges", "of": {"face": "(1 0 1)", "terminations": ["As, with Te at 0.94 Å beneath it as cut", "Te, with 2 Ba at 0.66 Å beneath it as cut"]}, "method": {"name": "r²SCAN+rVV10 on a slab", "program": "dft"}, "notes": ["The cut breaks 3.8 Ba–As (3.17 to 3.29 Å) and 2.5 Ba–Te (3.47 Å) bonds per nm², besides 5.0 Ba–Te (4.11 Å) contacts, for the two new faces together.", "The slab's two sides differ, so its energy and stress are their means, and any pair of numbers is in the order of the terminations.", "The slab is bare and stoichiometric. A learned potential (PET-OMat) chose its cut.", "The values leave out spin–orbit coupling.", "The remaining notes are on the crystal's structure and ground state.", "Without spin–orbit coupling, a narrow gap in r²SCAN+rVV10 of a compound of Sb, Te, Hg or Tl can be too wide as well as too narrow."], "caution": "Some of these results are doubtful; see the notes after them.", "structure": {"origin_choice": 2, "cell": {"a": 10.544, "c": 10.757}, "sites": [["Ba", "16h", 0, 0.067, 0.7124], ["As", "8c", 0, 0, 0], ["Te", "4b", 0, 0.25, 0.375]], "relaxed_in": "r²SCAN+rVV10", "starting_structure": "a calculated one from the Alexandria database", "slab": {"atoms": 42, "thickness_A": 22.6, "surface_cell": {"a": 9.19, "b": 9.19, "gamma": 70.0}}}, "values": {"mean_surface_energy_J_per_m2": null, "ionisation_energy_eV": null, "electron_affinity_eV": null}, "ground_state": {"method": "r²SCAN+rVV10", "program": "dft", "energy_above_hull_meV_per_atom": 77, "magnetic_order": "none"}, "notes_on_the_results": {"notes": ["As cut, the slab has an electric field inside, from a polar cut or from charge that passes between its sides, and it wasn't relaxed. Another termination of this face needn't have one. Such a field tilts a slab's levels, and makes its energy depend on its thickness. So its figures are unreliable, and none is given as a value."], "on_the_method": {"known_error": "None applies, since it gives no value."}}, "run_times": {"this_property": ["The learned potential PET-OMat, first guess at the structure, which DFT may not use (14 atoms): 8 s on 4 vCPUs (AMD EPYC).", "The learned potential PET-OMat, screening and relaxations of candidate slabs, 3 runs (at most 128 atoms): from 64 s (1 face) to 8.1 min (12 faces) on 16 vCPUs, summing to 11 min.", "r²SCAN+rVV10 single point, 22 runs: from 22 s (28 atoms, 42 k-points) to 3.9 min (84 atoms, 18 k-points, cell with vacuum) on 16 vCPUs, summing to 34 min.", "r²SCAN+rVV10 single point, 3 runs (14 atoms): from 22 s (63 k-points) to 25 s (80 k-points) on 4 vCPUs (AMD EPYC), summing to 71 s.", "r²SCAN+rVV10 relaxation in a fixed cell, 8 runs (cell with vacuum): from 1.7 min (56 atoms, 8 k-points, 4 steps) to 14 min (84 atoms, 12 k-points, 17 steps) on 16 vCPUs, summing to 46 min.", "r²SCAN+rVV10 single point with band energies, 3 runs (84 atoms, cell with vacuum): from 5.3 min (18 k-points, bands at 9 k-points) to 13 min (8 k-points, bands at 14 k-points) on 16 vCPUs, summing to 24 min.", "r²SCAN+rVV10 single point with band energies, 2 runs (14 atoms, bands at 1 k-point): 11 s (3×3×3 k-mesh) and 14 s (32 k-points) on 4 vCPUs (AMD EPYC).", "HSE06 single point, 2 runs: 21 s (14 atoms, 3×3×3 k-mesh) and 3.1 min (56 atoms, 2 k-points, cell with vacuum) on 16 vCPUs (AMD EPYC).", "Together these used 32 vCPU-hours.", "These runs were for 6 cuts of its faces together."]}}